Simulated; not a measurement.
{"formula": "In3AlAs4", "space_group": "P-43m", "property": "a dopant's or impurity's charge states, levels and formation energy", "of": {"defect": "Mn on In's site"}, "series": ["Guests on In's site in In3AlAs4 (P-43m)", "Mn on In's site in different crystals"], "results": {"r²SCAN+rVV10": {"method": {"name": "r²SCAN+rVV10 supercell at one k-point, searched from several starting structures in PBEsol, corrected for its size, and set against HSE06's band edges", "program": "VASP 6.6.1 for the supercells and the alignment of the band edges, and our DFT code for the host's permittivities, gap in HSE06 and competing phases, with our own scripts for the search, the relaxations and the size correction", "known_error": "As it's run here, against 45 measured levels of 3d metals on a site (19 in Si or Ge), this method was 0.21 eV off on average, or 17% of the gap (101% at worst), and mostly too high, where guessing mid-gap is 24% off. Any that it didn't find in the gap (8) count as at its edge. That missed our pass mark, since it often mistook the change from one guest to another. As it's run here, 30 levels of 3d metals were 0.19 eV from measured ones on average, or 22% of their mean depth, and mostly too high. Any that it didn't find in the gap (1) count as at its edge. The tests of the method as it's run here weren't blind: the calculation, and our rules for which values count, were refined after results on those cases had been seen, though nothing was fitted to them. With earlier builds and no larger supercell, a blind test passed our mark on 28 levels of Ti to Cu, nearly all in tetrahedral semiconductors, whose depths were 0.18 eV from measured ones on average (21% of the mean depth), though both in gaps of over 3.5 eV were 0.8 eV too high. Formation energies were checked only for 8 interstitial 3d metals in Si, and were 0.43 eV (16%) from measured ones on average, and mostly too low.", "formation_energies": "They are VASP's, all raised by 0.01 eV, which is our DFT code's difference from it on single points at a charge of −1, each with its own elements. That is because VASP's PAW files here are lighter."}, "values": {"host_band_gap_in_HSE06_eV": 1.04, "stable_charges": [0, -1], "transition_levels": [{"charges": "0/-1", "above_valence_band_eV": 0.31, "below_conduction_band_eV": 0.73}], "formation_energy_with_fermi_level_at_valence_band_top_eV": {"+2": 1.84, "+1": 1.26, "0": 1.11, "-1": 1.42}, "formation_energy_with_fermi_level_in_mid_gap_eV": 0.9, "growth_for_these_energies": {"favours_the_defect": "most", "chemical_potentials_from_elements_at_0_K_eV": {"Mn": -1.04, "In": -0.72}, "in_equilibrium_with": ["the phases into which the crystal would decompose, in its place", "solid InAs from the Materials Project", "solid MnAs from the Materials Project"]}, "unpaired_electrons": {"0": 4, "-1": 5}}, "bader_charges": {"method": "Bader's partition of r²SCAN+rVV10's density in our DFT code, on VASP's structures and spins, in units of e. They are usually much smaller than formal charges.", "by_the_cell's_charge": {"0": {"guest": 0.95, "atom_that_it_replaces": 0.84, "nearest_neighbours": [{"element": "As", "count": 4, "mean_charge": -1.18, "in_the_perfect_crystal": -1.15}]}, "−1": {"guest": 0.95, "atom_that_it_replaces": 0.84, "nearest_neighbours": [{"element": "As", "count": 4, "mean_charge": -1.25, "in_the_perfect_crystal": -1.15}]}}}, "second_code": {"method": "Our DFT code repeated the stable states in r²SCAN+rVV10 as single points on VASP's structures and spins, with its own PAW files and its own energies of the elements. It then searched each for a lower electronic state, with the spin free and the atoms held. The structures, the band edges, any change in a larger supercell and any hydrogen-like estimate are taken from the first calculation, so those aren't checked.", "levels_above_valence_band": {"(0/−1)": {"VASP_eV": 0.31, "dft_eV": 0.31, "difference_as_percent_of_the_gap": 0.0}}, "formation_energy_from_the_elements_in_mid_gap": {"VASP_eV": 0.58, "dft_eV": 0.59, "difference_as_percent": 1.2}, "search_by_charge": {"0": "It found no state more than 0.05 eV lower.", "−1": "It found no state more than 0.05 eV lower."}}}, "HSE06": {"method": {"name": "HSE06 supercell at one k-point, with the atoms relaxed from where r²SCAN+rVV10 left them after a search in PBEsol, and corrected for its size", "program": "Our DFT code, after the semilocal runs in VASP 6.6.1, with our own scripts for the search, the relaxations and the size correction", "known_error": "As it's run here, against 45 measured levels of 3d metals on a site (19 in Si or Ge), this method was 0.18 eV off on average, or 16% of the gap (101% at worst), where guessing mid-gap is 24% off. Any that it didn't find in the gap (7) count as at its edge. That missed our pass mark, since it often mistook the change from one guest to another. As it's run here, 30 levels of 3d metals were 0.18 eV from measured ones on average, or 21% of their mean depth. Any that it didn't find in the gap (5) count as at its edge. The tests of the method as it's run here weren't blind: the calculation, and our rules for which values count, were refined after results on those cases had been seen, though nothing was fitted to them."}, "values": {"host_band_gap_eV": 1.04, "stable_charges": [0, -1], "transition_levels": [{"charges": "0/-1", "above_valence_band_eV": 0.1, "below_conduction_band_eV": 0.94}]}}, "DD-RSH-CAM": {"method": {"name": "DD-RSH-CAM supercell at one k-point, with the atoms relaxed from where r²SCAN+rVV10 left them after a search in PBEsol, and corrected for its size", "program": "Our DFT code, after the semilocal runs in VASP 6.6.1, with our own scripts for the search, the relaxations and the size correction", "known_error": "As it's run here, against 42 measured levels of 3d metals on a site (19 in Si or Ge), this method was 0.23 eV off on average, or 19% of the gap (89% at worst), where guessing mid-gap is 24% off. Any that it didn't find in the gap (7) count as at its edge. That missed our pass mark, since it often mistook the change from one guest to another. It gave no value for 3 more. As it's run here, 27 levels of 3d metals were 0.44 eV from measured ones on average, or 51% of their mean depth. We count that as a miss. Any that it didn't find in the gap (7) count as at its edge. It gave no value for 3 more, which may be the harder ones. The tests of the method as it's run here weren't blind: the calculation, and our rules for which values count, were refined after results on those cases had been seen, though nothing was fitted to them."}, "values": {"host_band_gap_eV": 1.15, "stable_charges": [0, -1], "transition_levels": [{"charges": "0/-1", "above_valence_band_eV": 0.06, "below_conduction_band_eV": 1.09, "doubt": "Its hole may be widely spread, which in so small a cell makes it too deep"}]}}}, "agreement": "The functionals r²SCAN+rVV10, HSE06 and DD-RSH-CAM agree that this defect can turn negative (an acceptor level), and that it is stable at a charge of 0 and −1. A level counts here however deep it is, and needn't dope the crystal. The one level that can be compared is (0/−1): r²SCAN+rVV10, HSE06 and DD-RSH-CAM put it 30%, 10% and 5% of the way up their gaps, and differ by 25% of the gap. These results aren't independent: the hybrids start from r²SCAN+rVV10's structures and spins, or from each other's, and try no other charge, and r²SCAN+rVV10 takes HSE06's band edges.", "formation_energy_from_the_elements_in_mid_gap": {"about": "The guest comes from its element at 0 K, and any atom that it replaces returns to its own, so no compound limits their chemical potentials. The Fermi level is in the middle of HSE06's gap, and each method has its own lowest charge there. The elements have r²SCAN's structures and magnetic orders in each method, but for weak moments and moves worth under 0.05 eV, and any change that r²SCAN found in a larger supercell is added in each. Unless it's noted otherwise, the r²SCAN and rev-vdW-DF2 values are VASP's, shifted by our DFT code's difference from it on single points in r²SCAN. The HSE06 value comes from the same code and supercells as its levels, with no dispersion forces. The rev-vdW-DF2 value comes from single points in VASP on r²SCAN's structures and spins, at each charge within 0.5 eV of the lowest in r²SCAN. HSE06's and rev-vdW-DF2's formation energies haven't been checked against measurements. The charge in mid-gap is −1 in r²SCAN+rVV10, −1 in HSE06, 0 in rev-vdW-DF2. HSE06's value rests on elemental Mn, and a hybrid is poorly suited to a magnetic metal.", "r²SCAN+rVV10": {"program": "VASP, shifted towards our DFT code", "charge": -1, "energy_eV": 0.59}, "HSE06": {"program": "our DFT code", "charge": -1, "energy_eV": -0.08, "by_charge_with_fermi_level_at_valence_band_top_eV": {"0": 0.33, "−1": 0.43}}, "rev-vdW-DF2": {"program": "VASP, shifted towards our DFT code", "charge": 0, "energy_eV": 0.96}, "agreement": {"on_the_sign": "too near zero to tell", "spread_eV": 1.04, "spread_as_percent_of_the_mean_size": 191}}, "explaining_quantities": {"about": "These are for the first supercell, and the charges that came out stable, except those whose energy is only an estimate. Each functional relaxes from the last one's structure, and stops once it's predicted to gain under 8 meV more (16 in r²SCAN, after its first step), so distances may be a few hundredths of an Å off its own minimum, or still the last one's. One k-point can split bonds that should be equal, by as much as 6% for a soft centre in a narrow gap, and so a splitting of that size doesn't show a real distortion. A guest's move off its site may be false too. Orbitals are Kohn–Sham ones at the supercell's one k-point, which misses the band edges, and count from that functional's own valence-band top with no correction for the cell's charge, so they aren't transition levels. The nearest atoms needn't all be bonded.", "host_band_edges_on_r²SCAN+rVV10's_structure_with_the_mean_potentials_aligned": {"r²SCAN+rVV10": {"valence_band_top_eV": 0.0, "conduction_band_bottom_eV": 0.74}, "HSE06": {"valence_band_top_eV": -0.17, "conduction_band_bottom_eV": 0.87}}, "host_static_permittivity_in_r²SCAN_principal_values": [13.6, 13.6, 13.6], "r²SCAN+rVV10": {"moments_and_shares": "within VASP's atomic spheres", "nearest_atoms_of_the_replaced_atom_Å": {"As": [2.62, 2.62, 2.62, 2.63]}, "by_charge": {"0": {"nearest_atoms_Å": {"As": [2.48, 2.48, 2.48, 2.48]}, "guest_off_its_site_Å": 0.01, "largest_move_of_a_host_atom_Å": 0.19, "the_cell's_moment_μB": 4, "moment_on_the_guest_μB": 3.97, "highest_filled_orbital": {"eV": -0.26, "percent_on_the_guest": 20}, "lowest_empty_orbital": {"eV": 0.11, "percent_on_the_guest": 29}}, "-1": {"nearest_atoms_Å": {"As": [2.51, 2.51, 2.51, 2.51]}, "guest_off_its_site_Å": 0.01, "largest_move_of_a_host_atom_Å": 0.12, "the_cell's_moment_μB": 5, "moment_on_the_guest_μB": 4.25, "highest_filled_orbital": {"eV": 0.05, "percent_on_the_guest": 28}, "lowest_empty_orbital": {"eV": 2.06, "percent_on_the_guest": 21}}}}, "HSE06": {"moments_and_shares": "Hirshfeld's and Voronoi's, in our DFT code", "nearest_atoms_of_the_replaced_atom_Å": {"As": [2.62, 2.62, 2.62, 2.63]}, "by_charge": {"0": {"nearest_atoms_Å": {"As": [2.52, 2.52, 2.52, 2.52]}, "guest_off_its_site_Å": 0.01, "largest_move_of_a_host_atom_Å": 0.15, "the_cell's_moment_μB": 4, "moment_on_the_guest_μB": 4.32, "highest_filled_orbital": {"eV": -0.37, "percent_on_the_guest": 7}, "lowest_empty_orbital": {"eV": 0.21, "percent_on_the_guest": 15}}, "-1": {"nearest_atoms_Å": {"As": [2.54, 2.54, 2.55, 2.54]}, "guest_off_its_site_Å": 0.01, "largest_move_of_a_host_atom_Å": 0.09, "the_cell's_moment_μB": 5, "moment_on_the_guest_μB": 4.54, "highest_filled_orbital": {"eV": -0.15, "percent_on_the_guest": 12}, "lowest_empty_orbital": {"eV": 2.48, "percent_on_the_guest": 4}}}}, "DD-RSH-CAM": {"moments_and_shares": "Hirshfeld's and Voronoi's, in our DFT code", "nearest_atoms_of_the_replaced_atom_Å": {"As": [2.62, 2.62, 2.62, 2.63]}, "by_charge": {"0": {"nearest_atoms_Å": {"As": [2.57, 2.57, 2.58, 2.59]}, "guest_off_its_site_Å": 0.01, "largest_move_of_a_host_atom_Å": 0.1, "the_cell's_moment_μB": 4, "moment_on_the_guest_μB": 4.61, "highest_filled_orbital": {"eV": -0.39, "percent_on_the_guest": 5}, "lowest_empty_orbital": {"eV": 0.17, "percent_on_the_guest": 9}}, "-1": {"nearest_atoms_Å": {"As": [2.57, 2.57, 2.57, 2.57]}, "guest_off_its_site_Å": 0.01, "largest_move_of_a_host_atom_Å": 0.07, "the_cell's_moment_μB": 5, "moment_on_the_guest_μB": 4.7, "highest_filled_orbital": {"eV": -0.21, "percent_on_the_guest": 8}, "lowest_empty_orbital": {"eV": 2.52, "percent_on_the_guest": 2}}}}}, "structure": {"host": {"relaxed_in": "r²SCAN+rVV10", "relaxed_by": "our DFT code", "cell": {"a": 5.973}, "sites": [["In", "3c", 0, 0.5, 0.5], ["Al", "1a", 0, 0, 0], ["As", "4e", 0.2392, 0.2392, 0.2392]], "starting_structure": "an ordered model of a disordered alloy, made by putting other elements into a structure from the Materials Project or the Crystallography Open Database and relaxing it with the learned potential PET-OMat"}, "defect_in_r²SCAN+rVV10": {"supercell_vectors_Å": [[-5.973, -5.973, 5.973], [-5.973, 5.973, 5.973], [-5.973, 0.0, -11.945]], "the_16_nearest_atoms_from_the_guest_by_charge_Å": {"0": [["As", -1.26, -1.51, 1.51], ["As", 1.28, -1.5, -1.51], ["As", 1.25, 1.51, 1.52], ["As", -1.25, 1.51, -1.52], ["In", -2.89, -2.96, -0.01], ["In", -2.91, 2.94, -0.03], ["In", 2.92, 2.94, 0.02], ["In", 2.9, -2.96, 0.0], ["In", -2.9, 0.01, -2.96], ["In", 2.91, 0.01, 2.96], ["In", -2.9, -0.01, 2.97], ["In", 2.91, -0.01, -2.97], ["Al", 0.03, -3.01, -3.02], ["Al", -0.03, 3.01, 3.01], ["Al", -0.01, -3.01, 3.02], ["Al", 0.04, 3.01, -3.01]], "-1": [["As", 1.34, 1.5, 1.51], ["As", 1.33, -1.51, -1.5], ["As", -1.34, 1.49, -1.52], ["As", -1.34, -1.51, 1.49], ["In", 2.94, 2.94, 0.03], ["In", -2.94, 2.94, -0.04], ["In", 2.94, 0.02, 2.96], ["In", -2.95, -0.05, 2.95], ["In", 2.94, -0.05, -2.97], ["In", -2.95, 0.02, -2.97], ["In", 2.94, -2.98, -0.04], ["In", -2.94, -2.98, 0.03], ["Al", 0.01, 2.97, 2.97], ["Al", -0.01, 2.97, -2.98], ["Al", -0.04, -2.99, 2.98], ["Al", 0.03, -2.99, -2.98]]}}}, "notes": {"on all the methods": ["Charges from +4 to −4 were calculated, in a supercell of 48 atoms whose images lie 10.3 Å apart. There, at one mean-value k-point, away from Γ, VASP relaxed 71 defect structures with PBEsol, and then, with r²SCAN+rVV10, the best at each charge that the defect held. A relaxation stops, often at its first step in the second functional, once it is predicted to gain under 4 meV more in the first or 8 meV in the second (16 after its first step), and that gain is counted. One that runs out of steps may have up to 50 meV left. The size correction (after Kumagai and Oba) uses a static permittivity of 13.6. Of the structures in PBEsol, 20 began from random distortions, at charges of +1, 0 and −1. Where PBEsol left other forms near the best there, the lowest few were relaxed in r²SCAN+rVV10 too. That stage found no clearly lower state that is counted.", "With r²SCAN+rVV10, VASP also ran the states that are stable or nearly so in a larger supercell, of 96 atoms whose images lie 14.6 Å apart, but at a charge of 0, a carrier that was held in the first cell didn't stay localised there by our test, which can be too strict. So they all keep the first cell's energies, of which that state's is less sure than usual.", "Only the nearest neighbours are listed, so longer bonds may be left out.", "Every value leaves out spin–orbit coupling, which in r²SCAN+rVV10 narrows the host's gap by 0.10 eV (14%).", "The host was relaxed with its symmetry kept. On a coarser k-mesh that both codes took, VASP's gap with the supercell's PAW files differs from our DFT code's in HSE06 by −0.013 eV (−1.3%), and in DD-RSH-CAM by −0.074 eV (−6.4%). The conduction-band bottom is set by our DFT code's gap, so depths below it from VASP's cells would change by as much against VASP's own.", "DD-RSH-CAM's share of exact exchange comes from the electronic permittivity in r²SCAN, and wasn't made self-consistent. Fitted to the screening in the random-phase approximation on r²SCAN's bands, its inverse range is 1.17 Å⁻¹.", "The search can still miss a lower structure. In 91 settled defects of a random sample, twelve further random starting structures at each charge that they held lowered the least energy at some Fermi level by over 0.1 eV in 11, in r²SCAN's first supercell. The median of those falls was 0.4 eV (17% of the gap), and the largest 1.9 eV. Counting unstable charges too, 27 of 424 states fell by over 0.1 eV. This record's values include no such further random structures.", "These energies are the first supercell's alone, at one k-point. ", "To scale any error here, 0.1 eV is 9.6% of this crystal's gap in HSE06. The tests and other runs of ours that the methods' notes cite mostly used earlier builds of the programs."], "on r²SCAN+rVV10": ["Aligned by the mean electrostatic potential, HSE06's valence-band top lies 0.17 eV below r²SCAN+rVV10's, and its conduction-band bottom 0.13 eV above r²SCAN+rVV10's, whose gap is 0.74 eV with the supercell's settings. Unless it is said below, a deep level stays put while those edges move, so its depth changes by that edge's shift.", "No positive state was found to be stable in the gap (though the crossing (+1/0) lies only 0.15 eV inside the valence band).", "At a charge of 0, with four unpaired electrons and 92% of the atoms' spin on one Mn, it has 4 As at 2.48 Å, where In had 4 As at 2.63 Å. At a charge of −1, with five unpaired electrons and 95% of the atoms' spin on one Mn, it has 4 As at 2.51 Å, where In had 4 As at 2.63 Å.", "These energies put the crystal 8 meV per atom above its competing phases of other formulas, which is within the functional's error, so it is taken as level with them, which narrows the chemical potentials' range or fixes them.", "The following capture's numbers are only for information, and aren't settled, since a carrier didn't stay localised in the larger supercell. At a charge of 0 the defect can capture an electron from the conduction-band bottom, which frees 0.73 eV. The atoms then move, by 2.4 amu^½ Å in mass-weighted distance, and give 0.15 eV to phonons, so the emission peaks at 0.58 eV. Of that relaxation, 0.03 eV is the correction for the cell's size, mostly for the ions' polarisation beyond it. The motion and its forces are only those within the cell. By the forces that set off that motion, the phonons' mean energy is 23 meV, and so the Huang–Rhys factor is 6.5. That makes the band 0.14 eV wide at half its height in the cold, and 0.21 eV at 300 K. The two states' parabolas cross 0.56 eV up, which is the classical barrier to capture without light. Any error in HSE06's gap passes into these energies.", "Where Mn has a partly filled d or f shell, its levels are less sure, since r²SCAN misplaces such a shell.", "No formation energy is given at a charge of +4, where the spin that lay lowest in PBEsol had some of its charge in a band, so that the one that was kept may be an excited state.", "At a charge of +2, where it isn't stable, the last carriers may be the band's own, which only so small a cell holds near the defect.", "The chemical potentials rest on energies at 0 K in r²SCAN+rVV10, by our DFT code, of the elements, the host and any competing phases, each relaxed within its symmetry and searched for lower magnetic states in small cells. Those phases were picked from lists of known and predicted crystals by earlier calculations and learned potentials' estimates, so one may have been missed. Unmeasured cells that seem to be only the host with a little of the guest weren't counted.", "The formation energy depends only on the difference between the two chemical potentials, and other pairs may give the same."], "on HSE06": ["Our DFT code then relaxed the perfect cell and six of the defect's structures in HSE06, on the same lattice but without dispersion forces. The perfect cell's atoms hardly moved. The valence-band top and the gap of 1.04 eV are HSE06's by our DFT code for the crystal's own cell, whose atoms were relaxed likewise, but on a k-mesh and with its symmetry kept. That hardly changed the gap.", "At each structure's end our DFT code searched for a lower electronic state, with the net spin free. The atoms were held in that search, so it can miss a state that is lower only once they have moved. For the states that count it found none more than 0.03 eV lower.", "As the Fermi level rises through the gap, the defect's charge goes from 0 to −1. (0/−1) lies 0.10 eV above the valence-band top and 0.94 eV below the conduction-band bottom. No positive state was found to be stable in the gap (though the crossing (+1/0) lies only 0.31 eV inside the valence band).", "Counting from the valence-band top, the study from r²SCAN+rVV10's energies, in the same gap, has (0/−1) at 0.31 eV.", "At a charge of 0, with four unpaired electrons and 91% of the atoms' spin on one Mn, it has 4 As at 2.52 Å, where In had 4 As at 2.63 Å. At a charge of −1, with five unpaired electrons and 91% of the atoms' spin on one Mn, it has 4 As at 2.54 Å, where In had 4 As at 2.63 Å.", "In HSE06 some of the charge is in a band at a charge of +4, so that state is left out.", "The defect's own relaxation in HSE06 gained 0.08 eV at +2, 0.04 eV at +1, 0.05 eV at 0 and 0.03 eV at −1.", "Where Mn has a partly filled d or f shell, its levels are less sure, since its starting structures and spins come from semilocal functionals, and a hybrid too can misplace such a shell."], "on DD-RSH-CAM": ["Our DFT code then relaxed the perfect cell and six of the defect's structures in DD-RSH-CAM, on the same lattice but without dispersion forces. The perfect cell's atoms hardly moved. The valence-band top and the gap of 1.15 eV are DD-RSH-CAM's by our DFT code for the crystal's own cell, whose atoms were relaxed likewise, but on a k-mesh and with its symmetry kept. That hardly changed the gap. DD-RSH-CAM's share of exact exchange falls from 100% at short range to 9% at long range, which is the inverse of the crystal's electronic permittivity, and is half way between at 0.4 Å.", "A carrier is widely spread in the hybrid. In so small a cell such a hole's exchange with itself and the size correction tend to make its level too deep, and it may really be shallow.", "At each structure's end our DFT code searched for a lower electronic state, with the net spin free. The atoms were held in that search, so it can miss a state that is lower only once they have moved. For the states that count it found none more than 0.03 eV lower.", "As the Fermi level rises through the gap, the defect's charge goes from 0 to −1. (0/−1) lies 0.06 eV above the valence-band top and 1.09 eV below the conduction-band bottom. No positive state was found to be stable in the gap (though the crossing (+1/0) lies only 0.30 eV inside the valence band).", "Counting from the valence-band top, the study from r²SCAN+rVV10's energies, in HSE06's gap of 1.0 eV, has (0/−1) at 0.31 eV. That puts (0/−1) 0.73 eV below HSE06's conduction-band bottom.", "At a charge of 0, with four unpaired electrons and 88% of the atoms' spin on one Mn, it has 4 As at 2.58 Å, where In had 4 As at 2.63 Å. At a charge of −1, with five unpaired electrons and 94% of the atoms' spin on one Mn, it has 4 As at 2.57 Å, where In had 4 As at 2.63 Å.", "In DD-RSH-CAM some of the charge is in a band at a charge of +4, so that state is left out.", "The defect's own relaxation in DD-RSH-CAM gained 0.29 eV at +2, 0.18 eV at +1, 0.16 eV at 0 and 0.07 eV at −1. At a charge of 0 a carrier has a wide orbital, which in so small a cell gains up to 0.16 eV too much by exchange with itself, so it may be bound that much less.", "Where Mn has a partly filled d or f shell, its levels are less sure, since its starting structures and spins come from semilocal functionals, and a hybrid too can misplace such a shell."]}, "run_times": ["HSE06 single point, with a search for lower states, in our DFT code (48 atoms): 199 s on 8 vCPUs (AMD EPYC).", "HSE06 relaxation, with a search for lower states, in our DFT code, 7 runs (48 atoms): 180 to 5,299 s each on 8 vCPUs (AMD EPYC, Intel Xeon).", "HSE06 band edges of the host in our DFT code, 2 runs (8 atoms): 14 to 26 s each on 16 vCPUs (AMD EPYC, Intel Xeon).", "HSE06 relaxation of the host's own cell in our DFT code (8 atoms): 22 s on 8 vCPUs (Intel Xeon).", "DD-RSH-CAM single point, with a search for lower states, in our DFT code (48 atoms): 219 s on 8 vCPUs (AMD EPYC).", "DD-RSH-CAM relaxation, with a search for lower states, in our DFT code, 7 runs (48 atoms): 167 to 4,097 s each on 8 vCPUs (AMD EPYC, Intel Xeon).", "DD-RSH-CAM band edges of the host in our DFT code, 2 runs (8 atoms): 13 to 25 s each on 16 vCPUs (AMD EPYC, Intel Xeon).", "DD-RSH-CAM relaxation of the host's own cell in our DFT code (8 atoms): 57 s on 8 vCPUs (Intel Xeon).", "HSE06 single point of a reference in our DFT code, 2 runs (1 to 29 atoms): 24 to 716 s each on 8 vCPUs (AMD EPYC).", "r²SCAN+rVV10 single point, with a search for lower states, in our DFT code, 3 runs (48 atoms): 69 to 116 s each on 8 vCPUs (AMD EPYC, Intel Xeon).", "r²SCAN+rVV10 single point of a reference in our DFT code, 2 runs (1 to 29 atoms): 4 to 79 s each on 8 vCPUs (AMD EPYC)."]}